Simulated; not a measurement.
{"formula": "CdCr2S4", "space_group": "Fd-3m", "property": "the paramagnet's gap, local moments and mass enhancement, from its d electrons' repulsion", "method": {"name": "DFT+DMFT, starting from the crystal as relaxed in r²SCAN", "program": "w2dynamics 1.1.5; Quantum ESPRESSO 7.5; TRIQS 4.0.2", "settings": {"double_counting": "following", "bands": "pbesol", "kelvin": 600, "anion_u": true}, "run_in": "PBEsol+DMFT at 600 K", "by_quantity": ["band gap: PBEsol+DMFT at 600 K, paramagnetic"], "in_general": "Dynamical mean-field theory solves open d shells' density–density repulsion by quantum Monte Carlo, without magnetic order, spin–orbit coupling or correlations between atoms. It starts from DFT, with a fixed U lowering anions' p levels. U is from linear response (±0.5 eV), and J 70% of the atom's. Gaps are mostly within 1 eV of measurement (Fe₂O₃'s is nearly doubled), γ within about threefold. Some Mott insulators stay metallic. This calculation starts from PBEsol's bands. In our tests its gaps on r²SCAN's and PBEsol's bands differed by up to about 0.8 eV, either way. On r²SCAN's its γ was lower in 9 of 10 metals, typically by 15%, and so further below measurement in 8. On r²SCAN's bands over a third of the high-spin oxides of Mn, Fe and Co didn't settle, and so got no values. On PBEsol's, the fluoride MnF₂'s gap is 2 to 4 eV too narrow. Quantum ESPRESSO gives the bands and U. TRIQS gives the orbitals and lattice sums, and w2dynamics the Monte Carlo, which TRIQS repeats. Our own scripts run the loop, fit the self-energy, and derive gaps, masses and γ.", "caveats": ["A broad band may give none, though it holds many states. The gap is found from a self-energy that is continued from imaginary frequencies, so gaps that differ by under about 0.4 eV may differ only by noise.", "Hund's coupling, the double counting and the use of a U on anions were chosen here to suit measured gaps, masses and heat capacities, perhaps including this crystal's."]}, "notes": ["DFT+DMFT of the paramagnet at 600 K, by w2dynamics and TRIQS on Quantum ESPRESSO's PBEsol bands without spin. The p levels are lowered by a fixed U, from linear response in other compounds: 3 eV on S. The d shells have U from linear response and J at 70% of the free atom's: 4.5 and 0.70 eV for Cr."], "values": {"paramagnet's_state_by_DMFT_(insulator_semimetal_bad_metal_damped_metal_or_Fermi_liquid)": "insulator", "paramagnet's_gap_by_DMFT_in_eV": 1.6, "magnetic_ions'_share_of_the_states_at_the_poorer_edge_of_the_gap_by_DMFT_taken_as_0_if_there_is_no_gap_or_a_wide_band_sets_it_in_%": 49, "mass_enhancement_by_DMFT": null, "electronic_heat_capacity_coefficient_γ_by_DMFT_per_formula_unit_in_mJ/(mol_K²)": null, "paramagnet's_largest_lasting_local_moment_along_one_axis_by_DMFT_in_μB": 3.1, "largest_instantaneous_local_moment_along_one_axis_by_DMFT_in_μB": 3.33}, "structure": {"origin_choice": 2, "cell": {"a": 10.284}, "sites": [["Cd", "8a", 0.125, 0.125, 0.125], ["Cr", "16d", 0.5, 0.5, 0.5], ["S", "32e", 0.2652, 0.2652, 0.2652]], "relaxed_in": "r²SCAN", "starting_structure": "a measured one from the Crystallography Open Database"}, "notes_on_the_results": {"notes": ["The paramagnet is an insulator, with a gap of 1.6 eV, where the bands have none. In their nearest 0.5 eV, the main bodies of states are 49% Cr d on the filled side and 64% Cr d on the empty one.", "Cr's d shell holds 4.51 electrons with its share of the bonds (4.76 in the bands), and that number fluctuates by ±0.82. Electrons in each orbital, lowest level first: t₂g 1.04; t₂g 1.04 × 2; eg 0.70 × 2.", "Cr's moment is 3.33 μB at any instant, as a root mean square along one axis, and 3.13 μB of that lasts rather than being screened. Its d states peak at about −1.2 and +1.7 eV from the middle of the gap. Peaks that lie over 1 eV away are rough, and may merge. A broad band may give none, though it holds many states. The gap is found from a self-energy that is continued from imaginary frequencies, so gaps that differ by under about 0.4 eV may differ only by noise."]}, "run_times": {"this_calculation": ["Quantum ESPRESSO, DFPT@PBEsol linear-response Hubbard U with its ground state (14 atoms, 1 perturbed atom, coarse k- and q-meshes): 1.7 min on 16 vCPUs (Intel Xeon)."]}}